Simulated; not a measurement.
{"formula": "Pb3BiV3O12", "space_group": "Cc", "property": "relaxed structure and ground state", "method": {"name": "optB86b-vdW", "program": "VASP 6.6.1", "in_general": "The crystal is relaxed with density functional theory in VASP, a plane-wave PAW code, using optB86b-vdW, a nonlocal van der Waals functional, with spin. DFT starts from a learned potential's guess (PET-MAD or PET-OMat) where that lies near the starting structure, and from the starting structure too where the guess goes far. A few collinear magnetic orders are tried wherever a moment survives, and the relaxation keeps the starting symmetry unless such an order lowers it. All this is at 0 K, for perfectly ordered crystals, without zero-point energy, spin–orbit coupling or a Hubbard U. VASP gives the energies, forces and stresses, and our own optimiser moves the atoms and the cell, with the stress corrected for the finite cutoff.", "caveats": ["Spin–orbit coupling, which is left out, may narrow this gap. In our tests on 266 insulators with bismuth, pooled over methods from PBE and r²SCAN to hybrids and G₀W₀, it took 0.45 eV off the gap in the median, and up to 1.7.", "The real crystal is cubic, with Pb and Bi mixed on one site. This is an ordered model of it."]}, "values": {"volume_Å3_per_atom": 16.45, "density_g_per_cm3": 6.24, "formation_energy_eV_per_atom": -2.056, "band_gap_eV": 2.58, "least_direct_gap_eV": 2.7, "magnetic_order": "none"}, "structure": {"cell": {"a": 10.778, "b": 15.235, "c": 9.329, "beta": 125.29}, "sites": [["Pb", "4a", 0, -0.0014, 0], ["Pb", "4a", 0.0788, 0.4253, 0.3508], ["Pb", "4a", 0.1004, 0.251, 0.6955], ["Bi", "4a", 0.3337, 0.167, 0.3497], ["V", "4a", 0.2517, 0.3718, 0.1034], ["V", "4a", 0.3125, 0.0629, 0.9739], ["V", "4a", 0.4423, 0.3105, 0.7201], ["O", "4a", 0.0537, 0.1178, 0.1957], ["O", "4a", 0.0672, 0.3459, 0.9259], ["O", "4a", 0.1458, 0.08, 0.775], ["O", "4a", 0.2515, 0.3305, 0.577], ["O", "4a", 0.258, 0.4046, 0.2822], ["O", "4a", 0.2815, 0.0764, 0.1361], ["O", "4a", 0.3125, 0.457, 0.0402], ["O", "4a", 0.3622, 0.2787, 0.1601], ["O", "4a", 0.3819, 0.0427, 0.4939], ["O", "4a", 0.4437, 0.1345, 0.9972], ["O", "4a", 0.4752, 0.2057, 0.6774], ["O", "4a", 0.4898, 0.3226, 0.9287]], "relaxed_in": "optB86b-vdW", "starting_structure": "a calculated one from the Materials Project", "before_relaxation": {"space_group": "Cc", "cell": {"a": 11.003, "b": 15.57, "c": 9.503, "beta": 125.3}, "sites": [["Pb", "4a", 0, 0.0002, 0], ["Pb", "4a", 0.0864, 0.4191, 0.3472], ["Pb", "4a", 0.0964, 0.2487, 0.6815], ["Bi", "4a", 0.3428, 0.1626, 0.3451], ["V", "4a", 0.2538, 0.3735, 0.096], ["V", "4a", 0.3171, 0.0626, 0.9686], ["V", "4a", 0.4443, 0.3114, 0.7163], ["O", "4a", 0.055, 0.116, 0.1949], ["O", "4a", 0.0702, 0.3467, 0.9161], ["O", "4a", 0.1553, 0.0787, 0.7672], ["O", "4a", 0.2532, 0.3279, 0.5711], ["O", "4a", 0.2575, 0.405, 0.2728], ["O", "4a", 0.2792, 0.0784, 0.1244], ["O", "4a", 0.314, 0.4598, 0.0364], ["O", "4a", 0.3662, 0.2824, 0.1552], ["O", "4a", 0.3874, 0.0427, 0.491], ["O", "4a", 0.4486, 0.1339, 0.9962], ["O", "4a", 0.4806, 0.208, 0.675], ["O", "4a", 0.4862, 0.3248, 0.9222]]}}, "notes_on_the_results": {"notes": ["Relaxed Pb₃BiV₃O₁₂: space group Cc, 38 atoms in the primitive cell, 16.45 Å³ per atom, 6.24 g/cm³", "Neighbours: Pb1, Pb2 and Pb3 have 6 O at 2.33 to 2.79 Å. Bi has 6 O (3 at 2.19 to 2.21 and 3 at 2.58 to 2.60 Å). V1, V2 and V3 have 4 O at 1.70 to 1.75 Å [VO₄ tetrahedron, angles 107 to 113°]. O1, O8 and O11 have 1 V at 1.73 Å, 1 Pb at 2.40 to 2.43 Å and 1 Bi at 2.58 to 2.60 Å. O2, O6 and O9 have 1 V at 1.74 to 1.75 Å, 1 Bi at 2.19 to 2.21 Å (V–O–Bi 141 to 143°) and 1 Pb at 2.77 to 2.79 Å. O3, O5 and O10 have 1 V at 1.70 Å and 2 Pb at 2.38 to 2.68 Å. O4, O7 and O12 have 1 V at 1.71 Å and 2 Pb (1 at 2.33 to 2.35 and 1 at 2.72 to 2.75 Å). The shortest Pb–V distance is 3.65 Å and Bi–V 3.66 Å.", "Formation energy: −2.056 eV per atom, from fcc Pb (space group Fm-3m), rhombohedral Bi (space group R-3m), bcc V (space group Im-3m) and O₂ molecules.", "Magnetism: no moments survive from a start with parallel spins.", "Band gap (optB86b-vdW): 2.58 eV, indirect, from the zone-boundary point k = (1, 0, −0.5) to a point near k = (0.05, 0, 0.39). The least direct gap is 2.70 eV, at a point near k = (0.01, 1, −0.41). Spin–orbit coupling, which is left out, may narrow this gap. In our tests on 266 insulators with bismuth, pooled over methods from PBE and r²SCAN to hybrids and G₀W₀, it took 0.45 eV off the gap in the median, and up to 1.7. Here k is in the reciprocal axes of the conventional cell."]}, "run_times": {"this_calculation": ["The learned potential PET-OMat, first guess at the structure, which DFT may not use (38 atoms): 11 s on 4 vCPUs (AMD EPYC).", "VASP, optB86b-vdW single point, 2 runs (38 atoms): 4.7 min (8 k-points, spin-polarised, light settings) and 8.4 min (36 k-points) on 32 vCPUs (AMD EPYC).", "The learned potential PET-OMat, finite-difference Hessian to precondition DFT's relaxation (38 atoms): 19 s on 4 vCPUs (AMD EPYC).", "VASP, optB86b-vdW relaxation (38 atoms, 8 k-points, 5 steps): 17 min on 32 vCPUs (Intel Xeon).", "VASP, optB86b-vdW single point with band energies (38 atoms, 3×3×3 k-mesh, bands at 127 k-points): 72 min on 32 vCPUs (Intel Xeon).", "Together these used 54 vCPU-hours."]}}